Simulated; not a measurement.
{"formula": "CuNiP2O7", "space_group": "C2", "property": "lattice thermal conductivity", "of": {"temperature_K": 600}, "method": {"name": "the phonons' Boltzmann equation with three-phonon, four-phonon and isotope scattering but none by spins, and wave-like tunnelling between branches, on forces from r²SCAN+U", "program": "The DFT code, phono3py 4.13 and FourPhonon 1.3, with our own scripts for the force constants", "known_error": "In our tests near 300 K, some in PBEsol, crystals that were too anharmonic for this method or had imaginary modes came out at 0.3 to 4 times the measured value."}, "notes": ["The crystal is taken as perfectly ordered, and any mixing of its elements on one kind of site, as in a solid solution, would usually lower the conductivity, and greatly if their masses differ widely.", "The forces are those of the antiferromagnetic state that was calculated, at 0 K. Heat that the spins carry is left out, and so is their scattering of phonons. That scattering would lower the lattice's part, above all where the spins are disordered. In our test at 300 K, MnF₂, MnO and MnTe, and NiO and Fe₂O₃ with a U, came out at 0.7 to 1.4 times their measured conductivities, but Cr₂O₃ at 3.4 times.", "An element's sites are numbered in the order in which the structure lists them.", "Wavevectors q are in the reciprocal axes of the conventional cell.", "The remaining notes are on the crystal's structure and ground state.", "r²SCAN binds monovalent Cu in oxides too weakly against divalent Cu and the metal, by about 0.1 eV for each Cu atom in our test against measurement. So it makes Cu₂O unstable against CuO and Cu, though the real one is stable.", "r²SCAN+U can choose the wrong magnetic order, or give one to a crystal that really has none."], "caution": "Some of these results are doubtful; see the notes after them.", "structure": {"cell": {"a": 6.587, "b": 8.198, "c": 4.51, "beta": 106.11}, "sites": [["Cu", "2a", 0, 0, 0], ["Ni", "2a", 0, 0.3746, 0], ["P", "4c", 0.2084, 0.6991, 0.4077], ["O", "2b", 0, 0.7418, 0.5], ["O", "4c", 0.1206, 0.1875, 0.282], ["O", "4c", 0.1941, 0.5412, 0.2371], ["O", "4c", 0.2314, 0.848, 0.2118]], "relaxed_in": "r²SCAN+U (U = 2.4 eV on Ni)", "starting_structure": "a calculated one from the Open Quantum Materials Database"}, "values": {"conductivity_W_per_m_K": null}, "ground_state": {"method": "r²SCAN+U", "program": "dft", "energy_above_hull_meV_per_atom": 19, "magnetic_order": "antiferromagnetic"}, "notes_on_the_results": {"notes": ["The conductivity isn't settled, since the calculation gives its phonons a mean width of 13.7% of their frequencies, which is too wide for the method, whose limit is 8%. That width may be the method's error, since the crystal has stiff bonds, with phonons up to 1237 cm⁻¹, and where such bonds swing, as in a molecular ion, this method can overstate four-phonon scattering. Without four-phonon scattering, whose calculated rates are unsure once they are so high, the mean width would be 6.8%. The fitted force constants give no imaginary phonon.", "The solution itself came to 1.36 W/(m K), as a mean over directions. That and the figures below may be far off, and count as no values. In our tests, crystals that were too anharmonic mostly came out at 0.4 to 0.9 times their measured conductivities, but CuI at 4 times. The force constants were fitted to the forces in 70 randomly displaced supercells, with Born charges found by perturbation theory with PBEsol+U, on the crystal as relaxed in that, with a U of 7 eV on Cu and 6.2 eV on Ni.", "By direction, the solution came to 1.22 W/(m K) along a, 1.33 along b and 1.38 along c, and its principal values are 1.10, 1.33 and 1.65. The lowest lies 28° from a.", "The heat capacity is 3.37 MJ/(m³ K). In displacements as large as classical thermal motion's, the cubic forces are 19% of the harmonic ones. The strongest bonds set that figure, which says little of a loosely held atom. Over all the modes, most of which carry little heat, the phonons' widths are on average 13.7% of their frequencies, and would be 6.8% without four-phonon scattering. Four-phonon collisions make 35% of the scattering of those that carry the heat.", "Half of the heat is carried by phonons below 173 cm⁻¹, and nine tenths below 538, in a spectrum that reaches 1237 and whose widest gap runs from 737 to 924. Half is carried by free paths of over 0.64 nm, in modes that hold 5.2% of the heat capacity. Half is carried by phonons that are faster than 2.3 km/s, and half by those that live longer than 0.30 ps. These medians follow whichever modes still carry the heat, so more scattering can raise them.", "By frequency, in steps of 100 cm⁻¹ from zero, the shares of the heat are 35, 21, 20, 9, 3, 6, 1, 1, 0 and 1%, with 5% above 1000. By branch, counted from the lowest at each wavevector, the first 6 carry 7, 12, 17, 4, 3 and 4%, and the other 27 together 54%.", "These are the 8 modes with the largest shares of the heat on this mesh of 770 wavevectors, each with its number of equivalent wavevectors, its frequency, speed and lifetime, and their joint share: branch 3 at q = (0, 0, 1/11), ×2, 53 cm⁻¹, 7.8 km/s, 4.4 ps, 7.1%; branch 3 at q = (1/7, 0, 0), ×2, 55 cm⁻¹, 7.5 km/s, 2.2 ps, 3.6%; branch 2 at q = (1/7, 0, −1/11), ×2, 32 cm⁻¹, 3.5 km/s, 8.0 ps, 2.8%; branch 2 at q = (0, 1/5, 1/11), ×4, 39 cm⁻¹, 3.8 km/s, 2.1 ps, 1.5%; branch 2 at q = (0, 0, 1/11), ×2, 32 cm⁻¹, 4.3 km/s, 3.1 ps, 1.5%; branch 1 at q = (1/7, 0, 0), ×2, 27 cm⁻¹, 3.9 km/s, 2.5 ps, 1.1%; branch 1 at q = (0, 0, 1/11), ×2, 27 cm⁻¹, 3.9 km/s, 2.6 ps, 1.0%; branch 1 at q = (1/7, 1/5, −1/11), ×4, 43 cm⁻¹, 3.6 km/s, 1.3 ps, 0.9%. The modes nearest Γ also stand for the longer waves that the mesh misses, so their shares, and those of the lowest frequencies, depend on the mesh. The four-phonon rates are sampled at random, so the lifetime and share of a mode that is scattered mostly that way can be far off.", "It would be 44% higher without four-phonon scattering, the same with one isotope of each element, and the same by relaxation times, which treat every collision as resisting the flow. Tunnelling between modes gives 58% of it, or 0.79 W/(m K), which is left out of the shares of the heat above. Our own correction for the longest sound waves, which phono3py's mesh samples poorly, gives 4% of the conductivity. In grains of 100 nm, whose walls scatter every phonon, it is 1.33 W/(m K), or 98% as much. That includes 0.79 W/(m K) of tunnelling, which was calculated again with the walls' scattering added to the modes' widths. Of the heat in those grains, tunnelling aside, half is carried below 184 cm⁻¹ and nine tenths below 542, and the lowest three branches carry 33%. With tunnelling, the conductivity within such a grain is 1.20 W/(m K) along a, 1.32 along b and 1.34 along c. Tunnelling isn't calculated again for the mean values without four-phonon scattering and with one isotope of each element, but is held at 0.79 W/(m K).", "By the fitted force constants, the lowest optical mode at Γ is 63 cm⁻¹, with 66% of its kinetic energy on Cu and 26% on O (12% on O3 and 10% on O1); and the lowest mode of the waves that double the cell, at q = (0, 0, 1/2), is 34 cm⁻¹, with 54% of its kinetic energy on Cu and 36% on O (17% on O3 and 16% on O1). Under 40 cm⁻¹ the fit can be off by tens of cm⁻¹, and can hide a weak instability. A mode can be low because its atoms are heavy, so these shares needn't show which atom is held most loosely.", "At 600 K its phonons are strongly damped. Heat then also shifts their frequencies, which is left out, and can change the value by a third or more. The widths and the four-phonon share may be too high, and the conductivity too low, since the crystal has stiff bonds, with phonons up to 1237 cm⁻¹, and where such bonds swing, as in a molecular ion, this method can overstate four-phonon scattering.", "A separate calculation of its harmonic spectrum, by frozen waves, found no imaginary mode at its own wavevectors.", "The remaining notes are on the crystal's structure and ground state.", "The crystal lies 19 meV per atom above another structure of this formula, one built by analogy with a form of CuZnP₂O₇, in space group P-1.", "The crystal has moments on Cu, which has no U, and in our tests on such compounds the gap in r²SCAN+U was typically a third of HSE06's."]}, "run_times": {"this_property": ["Drawing of randomly displaced supercells: 3 s on 4 vCPUs (Intel Xeon).", "r²SCAN+U single point, 74 runs (spin-polarised): from 25 s (66 atoms, 2×2×2 k-mesh) to 2.5 min (110 atoms, 18 k-points) on 16 vCPUs (AMD EPYC), summing to 75 min.", "PBEsol+U single point, 4 runs (22 atoms, spin-polarised): from 11 s (24 k-points, light settings) to 20 s (45 k-points) on 4 vCPUs (AMD EPYC), summing to 59 s.", "PBEsol+U single point (22 atoms, 180 k-points, spin-polarised): 17 s on 16 vCPUs (AMD EPYC).", "PBEsol+U search for the lowest filling of the orbitals, 2 runs (22 atoms, 12 k-points, spin-polarised, light settings): 8 to 26 s each on 4 vCPUs (AMD EPYC).", "PBEsol+U relaxation (22 atoms, 45 k-points, spin-polarised, 7 steps): 19 s on 16 vCPUs (AMD EPYC).", "PBEsol+U single point with band energies, 3 runs (22 atoms, 180 k-points, spin-polarised): from 20 s (bands at 35 k-points) to 31 s (bands at 90 k-points) on 16 vCPUs (AMD EPYC), summing to 72 s.", "PBEsol+U DFPT permittivity and Born charges with their ground state (22 atoms, 75 k-points, further k-points of its own for the field's response, spin-polarised): 59 s on 16 vCPUs (AMD EPYC).", "phono3py and FourPhonon, phonon Boltzmann transport with three-phonon scattering and randomly sampled four-phonon processes, after a fit of force constants to given forces (11 atoms, 770 three-phonon q-points): 6.4 min on 16 vCPUs (AMD EPYC).", "Together these used 22 vCPU-hours."]}}